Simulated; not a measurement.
{"formula": "ScCoAl4", "space_group": "Pmma", "property": "optical response and colour of a metal", "method": {"name": "r²SCAN", "program": "dft", "known_error": "In our tests on 21 metals, its reflectance near 633 nm missed the measured one by 4 percentage points in the median, but by 19 to 28 in copper, TiN and AuAl₂, and in an earlier test by 38 in VN."}, "notes": ["The spectrum is that of independent particles, without local fields or spin–orbit coupling. The free electrons' damping isn't calculated, but taken as 0.1 eV. The transitions between bands are smeared by 0.1 eV, and their lifetimes, which would smooth peaks and dips, are left out.", "A reflectance is a flat surface's at normal incidence, and the colour is that of its mirror reflection in daylight. They and ε are means over polarisations. The film is free-standing and has that mean ε, and the sunlight is AM1.5G. The sphere is far smaller than the wavelength, and a value for a range is a mean over photon energy. The dip is the lowest clear local minimum from 390 to 750 nm, and its place is only rough.", "The lowest plasmon is taken as the first energy at which ε₁ rises through zero with an ε₂ under 2, or under 5 if that zero is sharp. The strongest peak of energy loss can lie far higher. Over 8 eV ε₁ often grazes zero, so the plasmon can be many eV wide, and another zero could have counted. Its energy hasn't been tested against measurement.", "The remaining notes are on the crystal's structure and ground state.", "r²SCAN puts the magnetic metals Cr, Fe and Co too low in energy beside many of their compounds, so one that has been made can seem unstable, most of all where that element is among its competing phases."], "structure": {"cell": {"a": 7.532, "b": 3.892, "c": 6.49}, "sites": [["Sc", "2e", 0.25, 0, 0.3898], ["Co", "2e", 0.25, 0, 0.8016], ["Al", "2a", 0, 0, 0], ["Al", "2f", 0.25, 0.5, 0.0498], ["Al", "4j", 0.0671, 0.5, 0.6902]], "relaxed_in": "r²SCAN", "starting_structure": "a calculated one from the Alexandria database"}, "values": {"unscreened_plasma_energy_of_free_electrons_eV": 2.35, "least_unscreened_plasma_energy_over_polarisations_eV": 2.29, "polarisation_of_plasmon_and_onset": "none, as they are those of the mean ε", "lowest_plasmon_eV": 16.09, "interband_onset_eV": null, "reflectance_percent": {"450 nm": 52, "550 nm": 53, "633 nm": 59, "650 nm": 60}, "permittivity_at_633_nm": {"ε1": -2.3, "ε2": 25}, "dip_in_reflectance": {"wavelength_nm": 470, "reflectance_percent": 51}, "interband_ε2": {"0.5 eV": 24, "0.75 eV": 29, "1 eV": 37, "1.25 eV": 45, "1.5 eV": 43, "2 eV": 24, "3 eV": 20, "5 eV": 9.4}, "plasmonic_quality_−ε1/ε2_at_633_nm": 0.09, "colour_CIELAB": {"L*": 79, "a*": 4, "b*": 2, "C*": 4}, "sunlight_absorbed_by_an_opaque_piece_percent": 42, "daylight_through_a_10_nm_film_percent": 21, "width_of_hyperbolic_range_eV": 0.0, "absorption_of_a_small_sphere_in_water_um2_per_um3": {"400 to 700 nm": 12, "700 to 1350 nm": 3.0}, "mean_interband_ε2_from_800_to_2500_nm": 37}, "ground_state": {"method": "r²SCAN", "program": "dft", "energy_above_hull_meV_per_atom": 66, "magnetic_order": "none"}, "notes_on_the_results": {"notes": ["The free electrons' plasma energy is 2.35 eV (2.4 along a, 2.3 along b and 2.3 along c). The mean ε₁ first rises through zero at 0.36 eV, but with an ε₂ of 44 that is too damped to count as a plasmon. The lowest zero that is sharp, or has little loss, is the plasmon at 16.09 eV.", "Up to 8 eV, the mean ε₂ of the transitions between bands has a local peak of 47 at 1.4 eV. It is already over 1 at 0.3 eV, the lowest energy that is looked at, so no onset is given. A clear window, in which it stays under 1 just above the plasmon, is looked for only where the plasmon lies under 5 eV.", "At 633 nm, by axis, ε is −8.4 + 29i along a, 4.7 + 22i along b and −3.3 + 22i along c. Depending on the polarisation, it reflects 65% along a, 53% along b and 58% along c, a contrast of 13 points by the unrounded values.", "The absorption of a small sphere of it in water has no strong, clear peak between 0.5 and 5 eV, but rises to 56 μm² per μm³ by 5 eV. The sphere's plasmon needs ε₁ near −3.5 and a small ε₂.", "From 1.54 eV to 2.49 eV, ε₁ is negative for one polarisation and positive for another, and that is the widest of several such stretches. But to count as hyperbolic it has to be larger in size than ε₂ in both, and no such range is 0.05 eV wide. Within that stretch it comes nearest at 2.04 eV, where ε is −9.5 + 25i along a, 5.6 + 23i along b and −1.5 + 21i along c."]}, "run_times": {"this_property": ["r²SCAN single point with independent-particle optics (12 atoms, 320 k-points, 160-point k-mesh for the optics, 120 bands, k·p interpolation between the k-points): 96 s on 4 vCPUs (AMD EPYC)."]}}